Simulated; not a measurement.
{"formula": "Y2ScVO6", "space_group": "R3", "property": "electronic permittivity and Born charges", "method": {"name": "HSE06 perturbation theory, with the ions held, on the structure from r²SCAN+U (U = 1 eV on V), in its magnetic order and averaged over that order's domains", "program": "dft", "known_error": "In our tests of HSE06 on 15 magnetic insulators, beside four in which it gave no value or didn't finish, the electronic permittivity was typically 6% from the measured one, and no crystal's mean error was much over 10%, except in two compounds of Eu, whose values were 20 and 51% too high."}, "notes": ["The indices and the reflectance, at normal incidence, hold well below the gap and above the vibrations, and the polarisability is by Clausius and Mossotti's relation. A single permittivity is a mean over directions, and the single index and the reflectance follow from the mean electronic permittivity. The principal indices are listed lowest first, and the birefringence is their spread.", "Tensors have x along a and y in the plane of a and b, and a Born tensor is that of the atom at its site's listed position, with a row for each direction of the field. An element's sites are numbered in the structure's order.", "The structure's stability wasn't tested in HSE06.", "The remaining notes are on the crystal's structure and ground state.", "In our tests on oxides, the gap in r²SCAN with a U missed measured ones by 0.5 eV on average, and was about as often too wide as too narrow.", "r²SCAN+U can choose the wrong magnetic order, or give one to a crystal that really has none."], "caution": "The crystal's structure or ground state is in some doubt; see the notes after the results.", "structure": {"cell": {"a": 5.496, "c": 14.077}, "sites": [["Y", "3a", 0, 0, 0], ["Y", "3a", 0, 0, 0.4969], ["Sc", "3a", 0, 0, 0.2209], ["V", "3a", 0, 0, 0.7179], ["O", "9b", 0.0639, 0.3464, 0.7876], ["O", "9b", 0.0702, 0.7121, 0.2898]], "relaxed_in": "r²SCAN+U (U = 1 eV on V)", "starting_structure": "a calculated one from the Alexandria database"}, "values": {"electronic_permittivity": 4.19, "refractive_index": 2.05, "principal_refractive_indices": [2.005, 2.069, 2.069], "birefringence": 0.063, "reflectance_below_the_gap": 0.118, "electronic_polarisability_Å3_per_formula_unit": 15.1, "electronic_permittivity_tensor": [[4.28, 0, 0], [0, 4.28, 0], [0, 0, 4.02]], "born_charges_e": [{"site": "Y1", "mean": 3.85, "tensor": [[4.07, -0.11, 0], [0.11, 4.07, 0], [0, 0, 3.42]]}, {"site": "Y2", "mean": 3.81, "tensor": [[3.95, 0.12, 0], [-0.12, 3.95, 0], [0, 0, 3.53]]}, {"site": "Sc", "mean": 3.93, "tensor": [[4.01, -0.23, 0], [0.23, 4.01, 0], [0, 0, 3.78]]}, {"site": "V", "mean": 3.53, "tensor": [[3.6, 0.13, 0], [-0.13, 3.6, 0], [0, 0, 3.41]]}, {"site": "O1", "mean": -2.58, "tensor": [[-2.36, 0.03, 0.39], [0.08, -3.04, -0.66], [0.41, -0.55, -2.34]]}, {"site": "O2", "mean": -2.46, "tensor": [[-2.67, 0.21, -0.21], [0.1, -2.35, 0.45], [-0.33, 0.63, -2.37]]}]}, "ground_state": {"method": "r²SCAN+U", "program": "dft", "energy_above_hull_meV_per_atom": 59, "magnetic_order": "antiferromagnetic", "kind_of_order_is_decided_in_this_method": false}, "notes_on_the_results": {"notes": ["The remaining notes are on the crystal's structure and ground state.", "The magnetic order is undecided, since the lowest states are too close to rank with confidence.", "The gap depends on the order: in r²SCAN+U and on the same k-points, another state, with a net moment of 2.0 μB per formula unit, has a gap that is 0.07 eV narrower."]}, "run_times": {"this_property": ["HSE06 single point (20 atoms, 24 k-points, spin-polarised): 6.0 min on 16 vCPUs (Intel Xeon).", "HSE06 DFPT permittivity and Born charges with their ground state (20 atoms, 24 k-points, further k-points of its own for the field's response, spin-polarised): 21 min on 32 vCPUs (Intel Xeon).", "Together these used 13 vCPU-hours."]}}